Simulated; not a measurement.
{"formula": "Ti6MnAs2", "space_group": "P-62m", "property": "relaxed structure and formation energy", "method": {"name": "r²SCAN", "program": "dft", "known_error": "On magnetic metals in our tests, it missed measured formation enthalpies by 0.08 eV per atom and volumes by 2% on average. Its competing phases and elements may have used any of our builds. Put on one zero, their energies agreed within 0.13 meV per atom in nine of ten, but about one magnetic run in fifty ended in another state."}, "notes": ["A learned potential took the relaxation's first steps, and DFT finished it. No distortion of lower symmetry was looked for, except any that an order of spins or orbitals brings, so the crystal may be unstable against one.", "The hull is built from a list of measured and predicted phases of these elements, in the same method. Most of those were relaxed by a learned potential and then loosely by DFT, which in a few left the potential's cell as it was.", "In our tests the cohesive energies of 22 transition metals missed by 0.4 eV per atom on average, and a compound carries its elements' errors in proportion.", "The states at the Fermi level are averaged over about 0.1 eV.", "A label such as Ti1 counts that element's sites, in the structure's order.", "Our list of phases has no other structure of this formula, so none was compared.", "r²SCAN can give a metal moments that are too large, or that the real one lacks, and can choose the wrong order."], "structure": {"cell": {"a": 6.907, "c": 3.445}, "sites": [["Ti", "3f", 0.412, 0, 0], ["Ti", "3g", 0.7515, 0, 0.5], ["Mn", "1a", 0, 0, 0], ["As", "2d", "1/3", "2/3", 0.5]], "relaxed_in": "r²SCAN", "before_relaxation": {"source": "a calculated one from the Open Quantum Materials Database", "space_group": "P-62m", "cell": {"a": 6.992, "c": 3.309}, "sites": [["Ti", "3f", 0.4082, 0, 0], ["Ti", "3g", 0.7514, 0, 0.5], ["Mn", "1a", 0, 0, 0], ["As", "2d", "1/3", "2/3", 0.5]]}}, "values": {"formation_energy_eV_per_atom": -0.631, "energy_above_hull_meV_per_atom": 38, "cohesive_energy_eV_per_atom": 4.75, "band_gap_eV": 0.0, "states_at_fermi_level_per_eV_per_atom": 0.65, "unenhanced_sommerfeld_coefficient_mJ_per_K2_per_mol_of_atoms": 1.54, "density_g_per_cm3": 5.74, "volume_Å3_per_atom": 15.81, "magnetic_order": "ferromagnetic", "kind_of_order_is_decided_in_this_method": true, "net_moment_μB_per_formula_unit": 3.5, "dimensions_of_bonding": 3, "is_polar": false, "nearest_neighbours_Å": {"Ti–Mn": 2.43, "Ti–As": 2.64}, "neighbours": {"Ti1": "4 As at 2.70 Å, 1 Mn at 2.85 Å and 8 Ti (2 at 2.91, 4 at 3.02 and 2 at 3.45 Å)", "Ti2": "2 Mn at 2.43 Å, 2 As at 2.64 Å and 10 Ti (8 at 2.91 to 3.02 and 2 at 3.45 Å)", "Mn": "9 Ti (6 at 2.43 and 3 at 2.85 Å)", "As": "9 Ti (3 at 2.64 and 6 at 2.70 Å)"}, "shortest_distances_of_other_pairs_Å": {"Mn–Mn": 3.45}, "lowest_mixture_of_other_formulas": [{"formula": "Ti3As", "space_group": "P4_2/n", "share_of_atoms": 0.444, "formation_energy_eV_per_atom": -0.739, "structure_is_from": "the Materials Project"}, {"formula": "Ti2As", "space_group": "Pnma", "share_of_atoms": 0.333, "formation_energy_eV_per_atom": -0.938, "structure_is_from": "OQMD"}, {"formula": "TiMn", "space_group": "Pm-3m", "share_of_atoms": 0.222, "formation_energy_eV_per_atom": -0.124, "structure_is_by_analogy": true}], "energy_above_that_mixture_meV_per_atom": 38}, "notes_on_the_results": {"notes": ["Through its 4 As, Ti1 shares edges with 8 Ti, and corners with 16 Ti (Ti–As–Ti 69 to 140°). Through its 2 As, Ti2 shares edges with 2 Ti, and corners with 12 Ti (Ti–As–Ti 69 to 140°). That count leaves out Mn.", "The formation energy is relative to ω-Ti (lower in r²SCAN than its usual form), antiferromagnetic δ-Mn (lower in r²SCAN than its usual form) and black As (not its usual form)."]}, "run_times": {"relaxation_and_ground_state": ["The learned potential PET-OMat, first guess at the structure, which DFT may not use (9 atoms): 9 s on 4 vCPUs (AMD EPYC).", "r²SCAN single point, 8 runs (9 atoms): from 12 s (432 k-points, light settings) to 44 s (896 k-points, spin-polarised) on 4 vCPUs (AMD EPYC), summing to 3.8 min.", "r²SCAN single point, 11 runs (spin-polarised): from 23 s (18 atoms, 6×6×6 k-mesh, light settings) to 4.5 min (36 atoms, 224 k-points) on 16 vCPUs, summing to 13 min.", "r²SCAN relaxation, 3 runs (spin-polarised): from 29 s (9 atoms, 396 k-points, 6 steps) to 67 s (36 atoms, 64 k-points, 5 steps) on 16 vCPUs (AMD EPYC), summing to 2.3 min.", "r²SCAN single point with band energies (9 atoms, 896 k-points, bands at 158 k-points, spin-polarised): 28 s on 16 vCPUs (AMD EPYC).", "Together these used 4.4 vCPU-hours."]}}